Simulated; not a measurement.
{"formula": "MnPt5Zn2", "space_group": "I4/mmm", "property": "altermagnetism and spin splitting", "method": {"name": "r²SCAN", "program": "dft", "known_error": "Its classing of a given order agreed with a second analysis for all 137 antiferromagnets in our tests, so it is as sure as the calculated order and structure."}, "notes": ["The values leave out spin–orbit coupling.", "The remaining notes are on the crystal's structure and ground state.", "r²SCAN can give a metal moments that are too large, or that the real one lacks, and can choose the wrong order."], "values": {"is_altermagnet": false, "largest_spin_moment_within_a_sphere_μB": 4.15}, "structure": {"cell": {"a": 3.988, "c": 14.707}, "sites": [["Mn", "2a", 0, 0, 0], ["Pt", "2b", 0, 0, 0.5], ["Pt", "8g", 0, 0.5, 0.132], ["Zn", "4e", 0, 0, 0.2498]], "relaxed_in": "r²SCAN", "starting_structure": "a calculated one from the Alexandria database"}, "ground_state": {"method": "r²SCAN", "program": "dft", "energy_above_hull_meV_per_atom": 32, "magnetic_order": "antiferromagnetic"}, "notes_on_the_results": {"notes": ["In the calculated order, spins are parallel out to 5.64 Å, and opposed in all of the Mn–Mn pairs at 7.88 Å and in none at 7.98 Å. The real crystal's pattern can be another.", "It isn't an altermagnet, since a translation takes one spin's atoms to the other's, which makes the two spins' bands the same at every k-point. None of the orders that were searched is one."]}}